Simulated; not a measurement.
{"step": "Hf(MeCp)N* → HfN* + (MeCp)*", "abbreviations": {"MeCp": "methylcyclopentadienyl, C6H7"}, "face": "HfN(100)", "about": "Part of a network of reactions for the thermal atomic layer deposition of HfN on itself. The slab was cut from the crystal at rev-vdW-DF2's lattice (a = 4.529 Å), and is 6.9 Å thick, with its lowest 50% of atoms held and Hf and N outermost. In rev-vdW-DF2 it had the lowest surface energy of 6 endings with the film's own formula, of 6 low-index faces that aren't polar, each in its smallest cell. In rev-vdW-DF2's tests of this slab with Cl, CO and an adatom, a finer k-mesh than the energies' moved an energy of adsorption by up to 0.02 eV (1.1%), a wider cell (where the site was the same) by 0.01 eV (0.6%), and more held layers by 0.07 eV (3.0%), where the percentages are of those energies' mean size. Its low work function can bring the program's warning of density in the vacuum, but 7.5 Å more vacuum moved the energies of NH₃, NH₂ and Br by at most 0.001 eV (0.1% of their binding). Vibrations are taken on a rigid slab, so by the reduced mass the stretch of a bond to one of its N, other than H's, can be a quarter or more too low.", "method": "Plane-wave PAW DFT in our DFT code. rev-vdW-DF2 made the structures and vibrations, from starts that learned potentials proposed, and r²SCAN+rVV10, optB88-vdW and RPBE are single points on those structures. optB88-vdW is close kin to rev-vdW-DF2, so their agreement shows little, and RPBE has no dispersion, so it binds large fragments too weakly. A star marks what is adsorbed. Each fragment is alone in its cell on a clean face, where a film that grows is crowded and rough. Energies are electronic, with no zero-point energy unless they say so. The slab is Hf40N40, with its lowest 40 atoms held, in a cell of 1.03 nm² by 27.5 Å, with a dipole correction. Its k-mesh is 2×2 shifted for structures and 3×3 for energies, which are extrapolated from a Gaussian smearing of 0.2 eV. Each energy had a search for lower electronic states. rev-vdW-DF2's also tested for a magnet, and the other methods have spin only where it found one. Wavenumbers are with the slab held still, so by the reduced mass the stretch of a bond to one of its atoms is too low, by up to about half where that atom is much the lighter. Reactants and products are each at their lowest found, and apart, from runs that aren't among those timed here. Atoms count as bonded within 1.22 times the sum of their covalent radii plus 0.1 Å, and hollows of different stacking aren't told apart.", "search": "The learned potential PET-MAD began 32 scans, and refined the lowest. Another learned potential climbed from 32 copies of the lowest tops. DFT tried 2 of the lowest paths, and a lower one may exist. Moves between sites and conformers are taken to be faster than the step. One calculator jumped between all these structures, which is the likely cause of any warning on its trajectory's energy.", "known_errors": ["Against 15 barriers of small molecules on Ru, Rh, Ir and NiAl, derived from measurements (three are those of functionals that match molecular beams, one of them RPBE), the mean absolute error was 0.41 eV (46% of the mean size) in rev-vdW-DF2, 0.50 (55%) in r²SCAN+rVV10, 0.35 (39%) in optB88-vdW and 0.16 (18%) in RPBE. On average rev-vdW-DF2 put the 7 from the gas 0.56 eV (77%) too low, the 5 splittings on the surface 0.29 eV (31%) too low and the 3 recombinations 0.28 eV (22%) too high. In rev-vdW-DF2, 29 differences between them of over 0.2 eV (0.87 on average) were 58% off, and 86% had the right sign. So rev-vdW-DF2 missed our pass mark (0.2 eV and 25%, with differences under 50% off and 85% right in sign). RPBE met it. Trends between faces are barely tested. No measured case had a halogen, a precursor or a large ligand, or was on Mo or a silicide.", "In all 26 whole reactions that were checked against tabulated enthalpies (of metal halides, carbonyls and RuO₄), all four methods put the way from the gaseous precursor to the film too far uphill, by a mean 1.6 to 1.9 eV a molecule (47% to 57% of the mean size). Their spread doesn't show this error, and how it's shared among the steps is unknown.", "A random 162 steps were searched again on PET-MAD alone, about three times as hard and from another seed. In rev-vdW-DF2 its top was over 0.1 eV lower (about 14% of a typical barrier) in 24, and that much higher in 11. Only 10 of the lower ones were converged saddles that lead to the products, and those were at most 0.5 eV lower.", "As a test of the program alone, VASP made r²SCAN+rVV10 single points on the same structures for 1099 steps of smaller fragments without spin. Its barriers differed from our DFT code's by a mean 0.004 eV (0.6% of their mean size), and by at most 0.03."], "outcome": "The top is a saddle that was converged on DFT's forces, with a negative curvature along its mode. DFT relaxations from its two sides gave the structures before and after it. Those could stop at 0.05 eV/Å, so either may be a shelf and no true minimum. It's the highest point of a path of several stages, not all of which DFT followed.", "top_above_the_reactants_eV": {"rev-vdW-DF2": 1.03, "r²SCAN+rVV10": 1.12, "optB88-vdW": 0.97, "RPBE": 1.3, "range": "0.33 eV, 30% of their mean size (0.15 eV without RPBE)"}, "reaction_energy_eV": {"rev-vdW-DF2": 0.58, "r²SCAN+rVV10": 0.64, "optB88-vdW": 0.53, "RPBE": 0.79, "range": "0.26 eV, 41% of their mean size (0.11 eV without RPBE)", "signs": "agree"}, "rates": {"about": "By transition-state theory, at kT/h over the highest in free energy of the top and the two sides, with no tunnelling, diffusion or count of equivalent paths. Where two fragments meet, a constant is per site, and is to be multiplied by both coverages. The adsorbate's atoms vibrate harmonically on a rigid slab, with imaginary modes and those under 50 cm⁻¹ raised to that, which understates the entropy of what is loosely bound.", "°C": [200, 300, 400], "forward": {"rev-vdW-DF2_zero_point_change_to_the_top_eV": -0.03, "rev-vdW-DF2_prefactor_over_the_top_at_300_°C_per_s": "2.9e+12", "log10_rate_constant_per_s": {"rev-vdW-DF2": [1.8, 3.7, 5.0], "r²SCAN+rVV10": [0.9, 2.9, 4.3], "optB88-vdW": [2.4, 4.2, 5.5], "RPBE": [-1.0, 1.3, 3.0], "range": [3.4, 2.9, 2.5], "range_without_RPBE": [1.5, 1.3, 1.2]}}, "backward": {"rev-vdW-DF2_zero_point_change_to_the_top_eV": -0.01, "rev-vdW-DF2_prefactor_over_the_top_at_300_°C_per_s": "1.4e+12", "log10_rate_constant_per_s": {"rev-vdW-DF2": [7.4, 8.2, 8.8], "r²SCAN+rVV10": [7.1, 8.0, 8.6], "optB88-vdW": [7.5, 8.3, 8.9], "RPBE": [6.8, 7.7, 8.4], "range": [0.7, 0.6, 0.5], "range_without_RPBE": [0.4, 0.3, 0.3]}}}, "in_rev-vdW-DF2": {"apart": {"Hf(MeCp)N*": "Hf to 4 Hf and 1 N; C to 1 Hf; N to 1 Hf", "HfN*": "Hf to 4 Hf and 1 N; N to 1 Hf", "(MeCp)*": "C to 1 Hf (×2)"}, "along_the_path": {"before": {"eV_against_the_top_on_the_structures_mesh": -0.28, "parting_Hf1–C13_Å": 2.75, "bonded": "Hf to 4 Hf and 1 N; C to 1 Hf (×2); N to 1 Hf"}, "top": {"eV_against_the_top_on_the_structures_mesh": 0.0, "parting_Hf1–C13_Å": 3.77, "bonded": "Hf to 4 Hf and 1 N; C to 1 Hf (×2); N to 1 Hf"}, "after": {"eV_against_the_top_on_the_structures_mesh": -0.47, "parting_Hf1–C13_Å": 4.35, "bonded": "Hf to 4 Hf and 1 N; C to 1 Hf (×5); N to 1 Hf"}}, "at_the_top": {"bonds_to_the_slab_Å": {"Hf1–N(s)": [2.12], "Hf1–Hf(s)": [2.98, 3.1, 3.25, 3.27], "C6–Hf(s)": [2.74], "C7–Hf(s)": [2.54], "N15–Hf(s)": [2.01]}, "own_bonds_Å": {"C2–C6": 1.5, "C6–C7": 1.42, "C7–C9": 1.44, "C9–C11": 1.41, "C6–C13": 1.43, "C11–C13": 1.41, "Hf1–N15": 1.87}, "bader_charge_e": -1.09, "bader_charges_e": {"Hf1": 1.02, "C2": 0.01, "C6": -0.12, "C7": -0.22, "C9": -0.15, "C11": -0.06, "C13": -0.14, "N15": -1.41}, "work_function_eV": {"clean": 2.87, "with_it": 3.53}, "d_band_centre_of_the_bonded_atoms_when_clean_eV": 1.44, "largest_move_of_a_slab_atom_Å": 0.3, "wavenumbers_cm-1": "13i 54 59 75 99 117 154 156 167 174 204 308 324 580 587 597 621 679 729 754 757 813 848 915 947 978 992 1026 1054 1194 1216 1327 1335 1362 1389 1432 1444 1458 2857 2925 2950 3048 3064 3069 3084", "structure_Å": "Hf1 0.00 0.00 2.11; C2 3.25 4.96 2.87; H3 2.23 5.18 2.49; H4 3.26 5.26 3.93; H5 3.98 5.63 2.37; C6 3.62 3.52 2.68; C7 4.92 3.00 2.47; H8 5.84 3.60 2.50; C9 4.88 1.57 2.65; H10 5.76 0.93 2.69; C11 3.55 1.24 2.98; H12 3.19 0.23 3.17; C13 2.77 2.41 2.96; H14 1.71 2.49 3.21; N15 -1.63 0.91 2.12; Hf(s) -1.96 1.11 0.15; Hf(s) -0.90 -2.04 -0.05; Hf(s) 2.21 -0.99 -0.10; Hf(s) 1.20 2.12 -0.05; N(s) 0.12 0.06 -0.01; Hf(s) 4.20 3.09 0.04"}}, "run_times": ["a search for a fragment's poses with the learned potential PET-MAD (95 atoms): 836 s on 16 vCPUs (AMD EPYC).", "a search for a step's saddles with the learned potential PET-MAD (95 atoms): 2,384 s on 16 vCPUs (Intel Xeon).", "rev-vdW-DF2 search for a saddle and its ends in our DFT code, with the learned potential PET-MAD choosing the steps, 2 runs (95 atoms): 1,492 to 2,372 s each on 16 vCPUs (AMD EPYC, Intel Xeon).", "rev-vdW-DF2 relaxation of a slab in our DFT code (80 atoms): 41 s on 16 vCPUs (AMD EPYC).", "rev-vdW-DF2 single point on a slab in our DFT code, with a search for lower electronic states, 3 runs (80 to 95 atoms): 36 to 613 s each on 16 vCPUs (AMD EPYC, Intel Xeon).", "r²SCAN+rVV10 single point on a slab in our DFT code, with a search for lower electronic states, 2 runs (80 to 95 atoms): 242 to 328 s each on 16 vCPUs (AMD EPYC, Intel Xeon).", "optB88-vdW single point on a slab in our DFT code, with a search for lower electronic states, 2 runs (80 to 95 atoms): 99 to 162 s each on 16 vCPUs (Intel Xeon).", "RPBE single point on a slab in our DFT code, with a search for lower electronic states, 2 runs (80 to 95 atoms): 116 to 247 s each on 16 vCPUs (Intel Xeon).", "searches for saddles and their ends with a learned potential, and not DFT (95 atoms): 48 s on one shared H100.", "rev-vdW-DF2 force constants of an adsorbate by finite differences in our DFT code, 3 runs (95 atoms): 625 to 1,833 s each on 16 vCPUs (AMD EPYC, Intel Xeon)."]}